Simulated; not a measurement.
{"formula": "AgNbSe2", "space_group": "P6_3/mmc", "property": "optical response and colour of a metal", "method": {"name": "r²SCAN", "program": "dft", "known_error": "In our tests on 21 metals, its reflectance near 633 nm missed the measured one by 4 percentage points in the median, but by 19 to 28 in copper, TiN and AuAl₂, and in an earlier test by 38 in VN."}, "notes": ["The spectrum is that of independent particles, without local fields or spin–orbit coupling. The free electrons' damping isn't calculated, but taken as 0.1 eV. The transitions between bands are smeared by 0.1 eV, and their lifetimes, which would smooth peaks and dips, are left out.", "A reflectance is a flat surface's at normal incidence, and the colour is that of its mirror reflection in daylight. They and ε are means over polarisations. The film is free-standing and has that mean ε, and the sunlight is AM1.5G. The sphere is far smaller than the wavelength, and a value for a range is a mean over photon energy. The dip is the lowest clear local minimum from 390 to 750 nm, and its place is only rough.", "r²SCAN puts the filled d bands of Ag too high, so any transitions from them begin too low, in a true metal by some tenths of an eV.", "The remaining notes are on the crystal's structure and ground state.", "r²SCAN puts Cu's and Ag's filled d levels too high, so such a compound's gap is typically 0.6 to 1.1 eV too narrow, and can close."], "caution": "Some of these results are doubtful; see the notes after them.", "values": {"unscreened_plasma_energy_of_free_electrons_eV": null, "polarisation_of_plasmon_and_onset": "none, as they are those of the mean ε", "lowest_plasmon_eV": null, "interband_onset_eV": 0.58, "reflectance_percent": {"450 nm": 36, "550 nm": 30, "633 nm": 32, "650 nm": 34}, "permittivity_at_633_nm": {"ε1": 5.4, "ε2": 8.0}, "dip_in_reflectance": {"wavelength_nm": 520, "reflectance_percent": 28}, "interband_ε2": {"0.5 eV": 0.13, "0.75 eV": 7.6, "1 eV": 11, "1.25 eV": 12, "1.5 eV": 12, "2 eV": 7.4, "3 eV": 11, "5 eV": 10}, "colour_CIELAB": {"L*": 62, "a*": 6, "b*": -7, "C*": 9}, "sunlight_absorbed_by_an_opaque_piece_percent": 63, "daylight_through_a_10_nm_film_percent": 52, "width_of_hyperbolic_range_eV": 0.0, "absorption_of_a_small_sphere_in_water_um2_per_um3": {"400 to 700 nm": 9.4, "700 to 1350 nm": 4.7}, "mean_interband_ε2_from_800_to_2500_nm": 9.3}, "structure": {"cell": {"a": 3.484, "c": 16.585}, "sites": [["Ag", "2a", 0, 0, 0], ["Nb", "2c", "1/3", "2/3", 0.25], ["Se", "4e", 0, 0, 0.1512]], "relaxed_in": "r²SCAN", "starting_structure": "a calculated one from the Alexandria database"}, "ground_state": {"method": "r²SCAN", "program": "dft", "energy_above_hull_meV_per_atom": 57, "magnetic_order": "none"}, "notes_on_the_results": {"notes": ["In this method it is a semimetal, whose few free carriers depend on how the Fermi level is smeared. Their plasma energy comes out about 1.3 eV (1.3 across c and 1.2 along c), which is too rough to count as a value, and the plasmon gets none either.", "Up to 8 eV, the mean ε₂ of the transitions between bands has 5 peaks, of which the lowest in energy and the most prominent are 13 at 1.6 eV, 11 at 3.0 eV, 12 at 3.6 eV and 15 at 4.4 eV. It first reaches 1 at 0.58 eV.", "At 633 nm, by axis, ε is 5.9 + 5.9i across c and 4.3 + 12i along c. Depending on the polarisation, it reflects 27% across c and 41% along c, a contrast of 14 points.", "Between 0.5 and 5 eV, a small sphere of it in water absorbs with its most prominent peak at 3.80 eV, where its cross-section for each volume is 29 μm² per μm³ and ε is 1.3 + 8.1i for the polarisation that absorbs most. By 5 eV that cross-section has risen further, to 49. The sphere's plasmon needs ε₁ near −3.5 and a small ε₂.", "From 4.58 eV to 5.71 eV, ε₁ is negative for one polarisation and positive for another, and that is the widest of several such stretches. But to count as hyperbolic it has to be larger in size than ε₂ in both, and no such range is 0.05 eV wide. Within that stretch it comes nearest at 5.09 eV, where ε is −2.2 + 7.8i across c and 3.3 + 12i along c."]}, "run_times": {"this_property": ["r²SCAN single point with independent-particle optics (8 atoms, 441 k-points, 125 bands, k·p interpolation between the k-points): 48 s on 4 vCPUs (AMD EPYC)."]}}